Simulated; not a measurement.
{"formula": "Pd2VSe4", "space_group": "C2/m", "property": "Bader charges", "method": {"name": "r²SCAN, with Bader's analysis of the density", "program": "our DFT code", "known_error": "In our tests on over 100 crystals, our DFT code's and VASP's mean charges of an element differed by 0.01 e in the median, and by about 0.3 e at most, in perchlorates, where our DFT code's match a calculation with all the electrons."}, "notes": ["Sites are numbered by element in the order of the structure's list, and are given only where an element's atoms differ by 0.05 e or more.", "A Bader charge is not an oxidation state: in a salt it's usually smaller, and in an alloy it also counts how the atoms share the space.", "Our own script averages the atoms' charges, and gives any maximum of the density on a bond between two like atoms of a non-metal or metalloid to those atoms.", "Electrons between the atoms, as in an electride, count as an atom's unless the density has a maximum there.", "The remaining notes are on the crystal's structure and ground state.", "A non-collinear magnetic order, of which none was calculated, may be lower.", "Without a U, r²SCAN can turn an insulating sulfide or selenide with moments into a metal, as r²SCAN did GaV₄S₈ in our tests, though most such metals had no gap in HSE06 either.", "r²SCAN can give a metal moments that are too large, or that the real one lacks, and can choose the wrong order."], "structure": {"cell": {"a": 12.704, "b": 3.752, "c": 6.518, "beta": 118.96}, "sites": [["Pd", "4i", 0.2617, 0, 0.2898], ["V", "2a", 0, 0, 0], ["Se", "4i", 0.114, 0, 0.4442], ["Se", "4i", 0.374, 0, 0.0373]], "relaxed_in": "r²SCAN", "starting_structure": "a calculated one from the Alexandria database"}, "values": {"mean_charges_e": {"Pd": 0.24, "V": 1.33, "Se": -0.45}, "charges_of_unlike_sites_e": {"Se1": -0.31, "Se2": -0.59}, "mean_basin_volumes_Å3": {"Pd": 16.4, "V": 10.3, "Se": 23.2}}, "ground_state": {"method": "r²SCAN", "program": "our DFT code", "energy_above_hull_meV_per_atom": 94, "magnetic_order": "antiferromagnetic"}, "run_times": {"this_property": ["Our DFT code, r²SCAN single point with Bader charges (14 atoms, 432 k-points, spin-polarised): 96 s on 16 vCPUs (Intel Xeon)."]}}